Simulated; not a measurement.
{"formula": "Ba4AuZn", "space_group": "P4/mmm", "property": "orbital make-up of the electronic states", "method": {"name": "r²SCAN+rVV10, with Löwdin's projections of the states", "program": "our DFT code", "known_error": "In our tests on 61 crystals, our DFT code and VASP agreed within 0.05 eV on a centre and 1 point on a share nine times in ten, but another choice of orbitals often changes a share by 10 to 60% of itself, and typically moves a centre by 0.1 eV, or by 0.3 for an early metal's d and 0.7 for a metal's p."}, "notes": ["Our DFT code projects the states on free atoms' orbitals, made orthogonal by Löwdin's method, and our own script averages over energy, so counts and shares are approximate.", "A shell's centre is the mean energy of the middle 80% of its filled states, over all its element's atoms, and its marks are the means around their 10% and 90% points. Its count includes its share of the bonds, so a formally empty shell has one too.", "In our tests against measurement (in arXiv:1505.05245 and arXiv:2007.11150), r²SCAN put the d states of Zn and Cd 1.6 to 3.2 eV too high.", "Energies are from the Fermi level, and states are counted down to −12 eV, or −17 for Ba 5p and Zn 3d. A shell may have gaps between its marks, so its centre is a mean and needn't be a level. Weight in a distant band can pull a mark far out, and the centre too.", "Densities of states are of both spins, and are converged to about 5%, except beside narrow peaks and in dips. Those at the Fermi level are averaged over about 0.1 eV, so beside a steep edge they take in its tail.", "The rest of the states lies in shells that aren't named, such as most elements' outer s, or in no orbital, as between the atoms. Most metals' empty p shells aren't projected on, so their neighbours' counts and shares take in part of that weight.", "The empty d shell of Ba is projected on for the shares, and not for the counts.", "The d shell of Ba is wide enough to take in part of the neighbours' states, so its weight at the Fermi level can be too high.", "These states are calculated without spin–orbit coupling, which would split Au 5d and Ba 5p."], "caution": "The crystal's structure or ground state is in some doubt; see the notes after the results.", "values": {"filled_shells": {"Ba 5p": {"electrons_per_atom": 6.0, "centre_eV": -14.35, "lower_mark_eV": -14.7, "upper_mark_eV": -14.1}, "Au 5d": {"electrons_per_atom": 9.8, "centre_eV": -4.49, "lower_mark_eV": -4.7, "upper_mark_eV": -4.3}, "Zn 3d": {"electrons_per_atom": 10.0, "centre_eV": -7.19, "lower_mark_eV": -7.2, "upper_mark_eV": -7.1}}, "states_at_the_fermi_level_per_eV_per_atom": 0.93, "mean_states_per_eV_per_atom_in_ranges_from_the_fermi_level": {"−1.5 to 0 eV": 0.75, "−0.3 to 0 eV": 0.97, "0 to 0.3 eV": 0.84, "0 to 1.5 eV": 1.09}, "shares_at_the_fermi_level_percent": {"Ba 5d": 71, "Au 5d": 1, "the rest": 27}, "states_at_the_fermi_level_per_eV_per_atom_of_its_element": {"Ba 5d": 1.0, "Au 5d": 0.068, "Zn 3d": 0.008}}, "structure": {"cell": {"a": 4.056, "c": 15.2}, "sites": [["Ba", "2g", 0, 0, 0.3735], ["Ba", "2h", 0.5, 0.5, 0.1223], ["Au", "1a", 0, 0, 0], ["Zn", "1d", 0.5, 0.5, 0.5]], "relaxed_in": "r²SCAN+rVV10", "starting_structure": "a calculated one from the Alexandria database"}, "ground_state": {"method": "r²SCAN+rVV10", "program": "our DFT code", "energy_above_hull_meV_per_atom": 2, "magnetic_order": "ferromagnetic", "kind_of_order_is_decided_in_this_method": false}, "notes_on_the_results": {"notes": ["Within 1.5 eV of the Fermi level the density of states, per eV and atom and averaged over about 0.1 eV, is highest (1.47) at +1.20 eV. Within 1.5 eV of the Fermi level it is lowest (0.13) at the lower end of that range.", "The remaining notes are on the crystal's structure and ground state.", "The magnetic order is undecided, since no order with opposed spins was tried. DFT often gives a metal weak moments that the real one lacks, so this one's may not be real."]}, "run_times": {"this_property": ["Our DFT code, r²SCAN+rVV10 single point with density of states, 4 runs (6 atoms, 1,280-point k-mesh for the density of states, spin-polarised): from 31 s (243 k-points) to 85 s (676 k-points) on 16 vCPUs (AMD EPYC), summing to 3.8 min.", "Of these, the runs added for the analysis of the shells (methods run: r²SCAN+rVV10) used 31 vCPU-minutes.", "Of these, the runs added for the analysis of the Fermi level (methods run: r²SCAN+rVV10) used 30 vCPU-minutes.", "A calculation may also rest on runs that weren't added for it."]}}